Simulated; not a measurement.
{"formula": "TaCr2", "space_group": "Fd-3m", "property": "surface energy and work function", "of": {"face": "(1 1 0)", "terminations": ["Cr, with TaCr at 1.22 Å beneath it as cut", "TaCr, with Cr at 1.22 Å beneath it as cut"]}, "method": {"name": "r²SCAN on a slab", "program": "dft", "known_error": "In our r²SCAN tests, work functions were 0.2 eV too low on average and up to 0.7 (37 faces of 16 crystals), and five elements' mean surface energies within 21% of measurement; compounds' are untested."}, "notes": ["The slab has no spin, so any moment that Cr would take up at the face is left out.", "The surface stress is rough: in our test on one face of a metal, it went from 0.8 to 1.9 N/m with the mesh and the thickness.", "The cut breaks 41.7 Ta–Cr (2.86 Å), 17.9 Cr–Cr (2.44 Å) and 6.0 Ta–Ta (2.98 Å) bonds per nm², for the two new faces together.", "The slab's two sides differ, so its energy and stress are their means, and any pair of numbers is in the order of the terminations.", "The slab is bare and stoichiometric. A learned potential (PET-OMat) chose its cut and starting positions, from which r²SCAN relaxed it, with its middle held. A reconstruction may have been missed, and no other thickness was tried.", "The values leave out spin–orbit coupling.", "The remaining notes are on the crystal's structure and ground state.", "r²SCAN puts the magnetic metals Cr, Fe and Co too low in energy beside many of their compounds, so one that has been made can seem unstable, most of all where that element is among its competing phases."], "values": {"mean_surface_energy_J_per_m2": 3.54, "work_function_eV": [4.18, 4.49], "mean_tensile_surface_stress_averaged_over_directions_N_per_m": 3.4, "outer_atoms_move_out_from_slab_middle_A": [{"Cr": -0.24}, {"Ta": -0.13, "Cr": -0.08}]}, "structure": {"origin_choice": 2, "cell": {"a": 6.893}, "sites": [["Ta", "8a", 0.125, 0.125, 0.125], ["Cr", "16d", 0.5, 0.5, 0.5]], "relaxed_in": "r²SCAN", "starting_structure": "a calculated one from the Materials Project", "slab": {"atoms": 30, "thickness_A": 12.2, "surface_cell": {"a": 4.87, "b": 6.89, "gamma": 90.0}}}, "ground_state": {"method": "r²SCAN", "program": "dft", "energy_above_hull_meV_per_atom": 60, "magnetic_order": "none"}, "notes_on_the_results": {"notes": ["Another cut of this face gives 3.53 J/m², as the mean of its two sides.", "Another cut of this face gives 3.55 J/m²."]}, "run_times": {"this_property": ["The learned potential PET-OMat, screening and relaxations of candidate slabs, 4 runs (at most 112 atoms): from 46 s (1 face) to 1.7 min (7 faces) on 16 vCPUs, summing to 4.1 min.", "r²SCAN relaxation in a fixed cell, 5 runs (cell with vacuum): from 1.8 min (24 atoms, 64 k-points, 6 steps) to 79 min (60 atoms, 32 k-points, 16 steps) on 16 vCPUs, summing to 2.0 h.", "r²SCAN relaxation in a fixed cell (30 atoms, 48 k-points, cell with vacuum, 6 steps): 26 s on one H100 GPU.", "r²SCAN single point, 8 runs: from 27 s (24 atoms, 144 k-points, cell with vacuum) to 13 min (60 atoms, 72 k-points, cell with vacuum) on 16 vCPUs, summing to 29 min.", "r²SCAN single point, 3 runs (6 atoms): from 48 s (2,736 k-points) to 1.8 min (2,592 k-points) on 4 vCPUs (AMD EPYC), summing to 3.5 min.", "Together these used 41 vCPU-hours and 26 s of an H100.", "These runs were for 6 cuts of its faces together."]}}